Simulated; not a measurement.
{"formula": "LaFeNi4", "space_group": "P-6m2", "property": "magnetic ground state among collinear orders", "method": {"name": "r²SCAN", "program": "dft", "known_error": "On metals of V to Ni other than oxides and halides in our tests, it told rightly whether a magnet has a net moment or is an antiferromagnet in 82 of 96, made strong magnets' net moments 14% too large on average, and gave moments to 13 of 22 that have no magnetic order. Its competing phases and elements may have used any of our builds. Put on one zero, their energies agreed within 0.13 meV per atom in nine of ten, but about one magnetic run in fifty ended in another state."}, "notes": ["The moments are spins alone, and a site's is that within a sphere whose radius is about 0.4 of its atom's shortest bond.", "A label such as Ni1 counts that element's sites, in the structure's order.", "Moments that are too large can reverse the polarisation's sign, as they do in iron.", "r²SCAN puts the magnetic metals Cr, Fe and Co too low in energy beside many of their compounds, so one that has been made can seem unstable, most of all where that element is among its competing phases.", "In our tests r²SCAN made most magnetic metals' net moments too large, a few by over half. A weak moment can be several times too large, and even a large one may not be real."], "caution": "Some of these results are doubtful; see the notes after them.", "values": {"magnetic_order": "ferromagnetic", "kind_of_order_is_decided_in_this_method": true, "net_moment_μB_per_formula_unit": 4.26, "magnetisation_T": 0.58, "site_moments_μB": {"La": -0.11, "Fe": 2.97, "Ni1": 0.32, "Ni2": 0.53}, "spin_polarisation_at_fermi_level_percent": -49, "list_of_orders": [{"order": "parallel spins", "energy_meV_per_magnetic_atom": 0}, {"order": "spins opposed in none of the Fe–Fe pairs at 3.91 Å and 1/3 at 5.05 Å", "energy_meV_per_magnetic_atom": 20}, {"order": "spins opposed in none of the Fe–Fe pairs at 3.91 Å and 2/3 at 5.05 Å", "energy_meV_per_magnetic_atom": 41}, {"order": "spins opposed in all of the Fe–Fe pairs at 3.91 Å and none at 5.05 Å", "energy_meV_per_magnetic_atom": 72}]}, "measured": ["Measured on LaFeNi4 (alloy, P6/mmm): ordered moment 2.11 μB (for Fe, 20 K, neutron powder diffraction)."], "structure": {"cell": {"a": 5.046, "c": 3.911}, "sites": [["La", "1a", 0, 0, 0], ["Fe", "1c", "1/3", "2/3", 0], ["Ni", "1e", "2/3", "1/3", 0], ["Ni", "3k", 0.5015, 0.4985, 0.5]], "relaxed_in": "r²SCAN", "starting_structure": "a calculated one from the Materials Project"}, "ground_state": {"method": "r²SCAN", "program": "dft", "energy_above_hull_meV_per_atom": 46}, "notes_on_the_results": {"notes": ["By their coarse meshes of k-points, the list's energies can be several meV off.", "The polarisation is averaged over about 0.1 eV, and is negative since it favours the minority spin.", "This is the lowest state found from seven collinear starts. The list's distances and energies, per magnetic atom, are from rougher runs with fewer k-points, on the structure relaxed from parallel spins. With the two compared states relaxed and with the full k-points, the best other state of short period (spins opposed in none of the pairs at 3.91 Å and 2/3 at 5.05 Å) lies 40 meV per magnetic atom higher. An order that turns over less often, as with two layers up and two down, or unevenly, as with one spin in four, lies closer to parallel spins, at +20 meV per magnetic atom in the rougher runs, but isn't counted as the best other state. The list leaves out further states, from +84 up. The atoms that count as magnetic here are all of the Fe and 3/4 of the Ni."]}}